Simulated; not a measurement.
{"formula": "KGaSe2", "space_group": "C2/c", "property": "spin–orbit splittings at the band edges", "method": {"name": "r²SCAN with spin–orbit coupling", "program": "dft", "known_error": "In our tests on 11 semiconductors with no atom heavier than tellurium, r²SCAN's split-off energies were typically 5% under the measured ones (in Carrier and Wei, arXiv:cond-mat/0403409), while its gaps are usually too narrow, and its spin splittings have had only one test against measurement (Sakano et al., arXiv:1205.3005)."}, "notes": ["The bands, and so the gap, were made self-consistent with spin–orbit coupling, with no atom moved.", "The crystal has an inversion, which with time reversal keeps every level twofold, so no band's spins are split.", "The remaining notes are on the crystal's structure and ground state.", "The gap in r²SCAN+rVV10 is typically 20 to 30% too narrow, by our tests."], "structure": {"cell": {"a": 10.878, "b": 10.877, "c": 15.364, "beta": 100.21}, "sites": [["K", "8f", 0.0357, 0.1872, 0.3912], ["K", "8f", 0.216, 0.438, 0.1137], ["Ga", "8f", 0.1018, 0.1889, 0.6624], ["Ga", "8f", 0.1456, 0.4363, 0.8375], ["Se", "4e", 0, 0.4279, 0.25], ["Se", "4e", 0, 0.9468, 0.25], ["Se", "8f", 0.0464, 0.3129, 0.9354], ["Se", "8f", 0.2042, 0.0624, 0.5669], ["Se", "8f", 0.2405, 0.1876, 0.2499]], "relaxed_in": "r²SCAN+rVV10", "starting_structure": "a calculated one from the Materials Cloud three-dimensional crystals database, as copied in the data set Massive Atomic Diversity"}, "values": {"r²SCAN_gap_without_the_coupling_eV": 2.46, "r²SCAN_gap_with_the_coupling_eV": 2.45, "valence_top_at": "Γ", "conduction_bottom_at": "Γ", "valence_spin_splitting_meV": 0, "valence_spin_splitting_coefficient_α_eV_Å": 0, "conduction_spin_splitting_meV": 0, "conduction_spin_splitting_coefficient_α_eV_Å": 0}, "ground_state": {"method": "r²SCAN+rVV10", "program": "dft", "energy_above_hull_meV_per_atom": 0, "magnetic_order": "none"}, "notes_on_the_results": {"notes": ["Without the coupling, neither edge is a threefold level that lies clear of the other bands, so no split-off energy is given."]}, "run_times": {"this_property": ["r²SCAN single point (32 atoms, 16 k-points): 28 s on 4 vCPUs (AMD EPYC).", "r²SCAN single point (32 atoms, 48 k-points): 18 s on 16 vCPUs (AMD EPYC).", "r²SCAN single point with band energies, 2 runs (32 atoms, 16 k-points): 15 s (bands at 10 k-points) and 44 s (bands at 51 k-points) on 16 vCPUs (AMD EPYC).", "r²SCAN+SOC single point with band energies (32 atoms, 16 k-points, with a search for the band edges over many further k-points): 44 s on 16 vCPUs (AMD EPYC).", "Together these used 34 vCPU-minutes."]}}